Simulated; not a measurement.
{"material": "amorphous Si₈₀Zn₂₀ oxide", "family": "silicate glasses and oxynitrides", "design": {"base": "Si", "second": "Zn", "second_percent": 20, "third": null, "third_percent": 0, "fourth": null, "fourth_percent": 0, "nitrogen": 0}, "nominal_atomic_percent": {"O": 64.29, "Si": 28.57, "Zn": 7.14}, "method": "The learned potential PET-MAD-S 1.6 cooled 6 melts of about 98 atoms (starting temperature 4200 to 4500 K) at 93 to 99 K/ps, with its pressure corrected to DFT's, to 45% of their starting temperature, and then to 300 K in a few ps. r²SCAN+rVV10 then relaxed each glass's atoms and volume at 0 K. Springs kept the hot anions from pairing. So fast a quench leaves more disorder than a real glass has, and the composition may really crystallise or unmix. VASP then calculated the cells in r²SCAN+rVV10 at one k-point, without spin. A cell counts as relaxed if no force is over 0.15 eV/Å. A learned potential proposes how the ions follow a strain or a field, and directions in which it slides are pinned. That can leave one cell's modulus a fifth too high. The moduli are Voigt's averages, an upper bound. Neighbours are counted within 1.32 times the cation's usual distance to its three nearest anions, and their means are over the cations. The mean bond length averages each kind of bond's median. The formation energy is from the elements' crystals and molecules, whose runs had their own cutoff and k-meshes, with no correction. The electrons' responses are plain r²SCAN's. The spectrum is of independent electrons on a finer mesh, with the empty bands raised by HSE06's shift. Tauc's line is fitted where α is 30,000 to 200,000 per cm, and no gap is given where it ends well below the cells' lowest transitions. The index is at 633 nm, from ε∞ in a finite field, with that spectrum's dispersion.", "check_against_measurements": {"summary": "Against measurements on dense films and bulk glasses of oxides and oxynitrides, this method's mean error, and its root-mean-square error in a change, were: density 1% low and 5% (45 cases); Young's modulus 18% low and 21% (29 cases); index 1% high and 3% (34 cases); dielectric constant κ 3% low and 37% (76 cases); Tauc gap 13% low and 23% (31 cases, and 1 with no value). Over amorphous materials of all sorts, they were 1% high and 2% for 50 bond lengths, and 1% high and 13% for 53 coordination numbers. No formation energy or thermal conductivity was compared.", "properties": {"density": {"bar": "met", "least_change_taken_as_resolved": "12%"}, "Young's modulus": {"bar": "missed, with an error in a change of 21% (23% among films), against a bar of 11% and 64% for predicting no change", "least_change_taken_as_resolved": "26%"}, "refractive index": {"bar": "missed, with an error in a change of 4.1% among films, against a bar of 3.5% and 19% for predicting no change", "least_change_taken_as_resolved": "7%"}, "dielectric constant κ": {"bar": "missed, with an error in a change of 37% (45% among films), against a bar of 15% and 90% for predicting no change", "least_change_taken_as_resolved": "45%"}, "Tauc gap": {"bar": "missed, with an error in a change of 23%, against a bar of 9% and 39% for predicting no change", "least_change_taken_as_resolved": "26%"}, "mean bond length": {"bar": "missed, with an error in a change of 2.7% among films, against a bar of 2% and 22% for predicting no change", "least_change_taken_as_resolved": "4%"}, "mean coordination number": {"bar": "missed, with an error in a change of 13% (15% among films), against a bar of 10% and 69% for predicting no change", "least_change_taken_as_resolved": "17%"}}}, "density_g_per_cm3": {"mean": 2.613, "standard_error": 0.036, "cells": 6}, "youngs_modulus_gpa": {"mean": 58.406, "standard_error": 4.153, "cells": 6}, "refractive_index": {"mean": 1.511, "standard_error": 0.006, "cells": 4}, "static_dielectric_constant": {"mean": 4.961, "standard_error": 0.275, "cells": 4}, "tauc_gap_ev": {"mean": 5.215, "standard_error": 0.2, "cells": 4}, "mean_coordination": {"mean": 3.919, "standard_error": 0.025, "cells": 6}, "mean_bond_length_angstrom": {"mean": 1.681, "standard_error": 0.004, "cells": 6}, "formation_energy_ev_per_atom": {"mean": -2.736, "standard_error": 0.008, "cells": 6}, "reuss_lower_bound_on_youngs_modulus_gpa": 46.508, "neighbours": {"O": {"Si": {"number": 1.779, "median_distance_angstrom": 1.622}, "Zn": {"number": 0.397, "median_distance_angstrom": 1.944}}, "Si": {"O": {"number": 4.0, "median_distance_angstrom": 1.622}}, "Zn": {"O": {"number": 3.595, "median_distance_angstrom": 1.944}}}, "spectrum": {"note": "Near and below the gap it includes the defect states that so fast a quench leaves.", "photon_energy_ev": [4.2, 4.7, 5.2, 5.7, 6.2, 6.7, 7.2, 7.7, 8.2], "epsilon_2": [0.0, 0.001, 0.018, 0.039, 0.092, 0.155, 0.246, 0.353, 0.437]}, "notes_on_the_results": {"remarks": ["HSE06's highest filled and lowest empty levels at Γ, which may be a defect's, lie 5.43, 4.68, 4.97, 4.82 eV apart in the cells. It puts the six levels on each side of the gap 1.31 eV further apart, on average, than r²SCAN does.", "Tauc's line is fitted to the cells' mean r²SCAN spectrum of independent electrons, raised by that much, where α is 30,000 to 200,000 cm⁻¹. α first reaches 10,000 cm⁻¹ at 5.80 eV and 100,000 cm⁻¹ at 8.05 eV.", "The cells' own indices are 1.513, 1.497, 1.505, 1.527, and those cells' mean density is 2.570 g/cm³."]}, "run_times": ["melt and quench on the learned potential PET-MAD-S 1.6 (with VASP's single points, to correct its pressure), 6 runs (98 to 101 atoms): 7,512 to 8,126 s each on 4 vCPUs (AMD EPYC).", "r²SCAN+rVV10 relaxation in VASP, 6 runs (98 to 101 atoms): 575 to 4,090 s each on 16 vCPUs (AMD EPYC, Intel Xeon).", "r²SCAN response to a field in VASP, 4 runs (98 to 101 atoms): 1,590 to 2,271 s each on 16 vCPUs (AMD EPYC).", "r²SCAN response to a field in VASP (again, by damped steps, as the Born charges had missed their sum rule), 4 runs (98 to 101 atoms): 1,680 to 2,824 s each on 16 vCPUs (AMD EPYC, Intel Xeon).", "r²SCAN+rVV10 force constants in VASP, 4 runs (98 to 101 atoms): 867 to 1,365 s each on 16 vCPUs (AMD EPYC, Intel Xeon).", "r²SCAN+rVV10 elastic constants in VASP, 6 runs (98 to 101 atoms): 1,898 to 3,241 s each on 16 vCPUs (AMD EPYC, Intel Xeon).", "HSE06 levels in VASP, 4 runs (98 to 101 atoms): 171 to 245 s each on 16 vCPUs (AMD EPYC, Intel Xeon).", "r²SCAN optical spectrum in VASP, 4 runs (98 to 101 atoms): 456 to 879 s each on 16 vCPUs (AMD EPYC, Intel Xeon)."]}